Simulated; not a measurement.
{"formula": "HfP2S6", "space_group": "Fdd2", "property": "point defect", "of": {"defect": "F on S's site", "site": ["S", "16b", 0.012, 0.2726, 0.331]}, "method": {"name": "HSE06 supercell at one k-point, with the atoms held where r²SCAN+rVV10 left them after a search in PBEsol, and corrected for its size", "program": "VASP 6.6.1, with our DFT code for the band gap and the permittivities, and pydefect 0.10.1 for the correction", "known_error": "Twenty donors' levels were 0.13 eV from measured ones on average, but the eight deeper than 0.1 eV were 0.3 off and the worst 1.2; it binds localised holes less deeply than our study in r²SCAN, by up to 2 eV in the widest gaps."}, "notes": ["VASP then ran HSE06 on four of the defect's structures and on the perfect cell, with the atoms held. Those are the states that were stable in r²SCAN or might become so, and the hybrid hasn't tested any other charge. The valence-band top is the perfect cell's highest level, moved by r²SCAN's step from its k-point to the true top, and the gap of 3.2 eV is HSE06's by our DFT code. These values leave out spin–orbit coupling, which hardly changes the ground state's gap.", "Only the nearest neighbours are listed, so longer bonds may be left out.", "The remaining notes are on the crystal's structure and ground state.", "The gap in r²SCAN+rVV10 is typically 20 to 30% too narrow, by our tests."], "caution": "Some of these results are doubtful; see the notes after them.", "values": {"host_band_gap_eV": 3.25, "stable_charges": [1, -1], "transition_levels": [{"charges": "+1/-1", "above_valence_band_eV": 1.35, "below_conduction_band_eV": 1.9}]}, "structure": {"cell": {"a": 7.678, "b": 11.352, "c": 21.563}, "sites": [["Hf", "8a", 0, 0, 0], ["P", "16b", 0.1121, 0.0615, 0.1615], ["S", "16b", 0.0137, 0.2226, 0.9858], ["S", "16b", 0.0091, 0.2254, 0.1694], ["S", "16b", 0.012, 0.2726, 0.331]], "relaxed_in": "r²SCAN+rVV10", "starting_structure": "a calculated one from the Materials Project"}, "ground_state": {"method": "r²SCAN+rVV10", "program": "our DFT code", "energy_above_hull_meV_per_atom": 0, "magnetic_order": "none"}, "notes_on_the_results": {"notes": ["Charges from +1 to −1 were calculated, in a supercell of 54 atoms whose images lie 11.4 Å apart. There, at one mean-value k-point, away from Γ, VASP relaxed eleven defect structures with PBEsol, and then, with r²SCAN+rVV10, the best at each charge that the defect held. A relaxation stops, often at its first step in the second functional, once it is predicted to gain under 4 meV more in the first or 8 meV in the second, and that gain is counted. One that runs out of steps may have up to 50 meV left. The size correction (after Kumagai and Oba) uses a static permittivity of 5.4 to 10.0 by axis. Of three sites it is on the one that is lowest at a charge of +1, by 0.06 and 0.14 eV in PBEsol. Its other charges were started only there, and on another site its levels may differ.", "As the Fermi level rises through the gap, the defect's charge goes from +1 to −1. (+1/−1) lies 1.35 eV above the valence-band top and 1.90 eV below the conduction-band bottom. It takes more than one electron at once (negative U), and there the charge 0 lies 0.14 eV higher.", "Counting from the valence-band top, the study from r²SCAN+rVV10's energies, in the same gap, has (+1/0) unsettled at 1.26 eV; (0/−1) at 1.35 eV. That study's energy at a charge of 0 isn't plain r²SCAN's, whose self-interaction tends to spread a carrier. The trapped hole's energy is taken from its orbital, as calculated in the same structure without that carrier.", "At a charge of +1, it has 1 P at 1.78 Å, where S had 1 P at 2.03 Å, and lies 0.7 Å off the site. At a charge of −1, it has 1 Hf at 1.92 Å, where S had 1 P at 2.03 Å (of which 1 P is now 2.82 Å away), and lies 1.4 Å off the site, and one S atom has moved 0.9 Å towards the defect's site.", "With self-interaction taken out, the study in r²SCAN traps a hole 1.35 eV from the valence-band top, at a charge of 0. Methods can differ by half an eV or more on such a carrier, even on one structure.", "HSE06 often makes so wide a gap too narrow, by a few tenths of an eV or, in the widest, by over 2 eV, so levels may lie further from one edge or both than is given, and one just inside the true gap may be missed.", "Another form of this crystal is 4 meV per atom lower, so this one may be unstable to a distortion that this supercell can't hold."]}, "run_times": {"this_property": ["Our DFT code, r²SCAN single point, 2 runs (18 atoms): 12 s (24 k-points) and 31 s (96 k-points) on 4 vCPUs (AMD EPYC).", "Our DFT code, r²SCAN single point with band energies, 2 runs (18 atoms, 24 k-points): 13 s (bands at 31 k-points) and 16 s (bands at 54 k-points) on 16 vCPUs (AMD EPYC).", "Our DFT code, r²SCAN single point with band energies, 2 runs (18 atoms): 20 s (24 k-points, bands at 10 k-points) and 27 s (63 k-points, bands at 4 k-points) on 4 vCPUs (AMD EPYC).", "Our DFT code, HSE06 single point with band energies (18 atoms, 24 k-points, bands at 4 k-points): 3.0 min on 16 vCPUs (AMD EPYC).", "Our DFT code, r²SCAN DFPT Γ-point phonons, permittivity and Born charges with their ground state (18 atoms, 32 k-points, further k-points of its own for the field's response): 75 s on 16 vCPUs (AMD EPYC).", "pydefect, finite-size charge corrections, 39 runs: 2 to 5 s each on 4 vCPUs (AMD EPYC), summing to 2.2 min.", "Its runs, timed or not, include those on the perfect crystal, and the semilocal search for the defect's structures."]}}